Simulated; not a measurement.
{"formula": "ScNi6In6", "space_group": "Immm", "property": "magnetic moments under pressure", "method": {"name": "r²SCAN, from cells of slightly less and more volume with the shape and atoms relaxed, at 0 K", "program": "dft", "known_error": "In our tests of r²SCAN on three strongly magnetic metals, the net moment's fall with pressure was within 12% of the measured one in two of them, but three times too small in YFe₂, and in 29 crystals whose d ln m/d ln V was 1 or more, another meta-GGA found no magnetic order in half, and typically differed by a factor of two in the rest."}, "caution": "The crystal's structure or ground state is in some doubt; see the notes after the results.", "values": {"log_moment_slope_with_log_volume": 3.07, "hydrostatic_bulk_modulus_GPa": 123}, "structure": {"cell": {"a": 5.226, "b": 8.799, "c": 9.047}, "sites": [["Sc", "2a", 0, 0, 0], ["Ni", "4h", 0, 0.2593, 0.5], ["Ni", "8k", 0.25, 0.25, 0.25], ["In", "4g", 0, 0.3261, 0], ["In", "4i", 0, 0, 0.3381], ["In", "4j", 0.5, 0, 0.1733]], "relaxed_in": "r²SCAN", "starting_structure": "a guess, made by putting other elements into a known structure and scaling its cell"}, "ground_state": {"method": "r²SCAN", "program": "dft", "energy_above_hull_meV_per_atom": 63, "magnetic_order": "ferromagnetic", "kind_of_order_is_decided_in_this_method": false}, "notes_on_the_results": {"notes": ["With 2% less and more volume (steps of 0.02 in ln V), and the shape and atoms relaxed, in the same magnetic order, the pressure changes by +2.58 and −2.34 GPa, which is a bulk modulus of 123 GPa. Each 1% of volume changes a by 0.37%, b by 0.29% and c by 0.34%.", "The integral of the spin density's size, which is 0.11 μB per atom, changes by −6.04% when squeezed and by +6.22% when stretched, so d ln m/d ln V is 3.07. The net moment changes by −0.055 and +0.057 μB per formula unit.", "The remaining notes are on the crystal's structure and ground state.", "The magnetic order is undecided, since the lowest states are too close to rank with confidence. DFT often gives a metal weak moments that the real one lacks, so this one's may not be real."]}, "run_times": {"this_property": ["r²SCAN relaxation in a fixed cell, 6 runs (13 atoms, 500 k-points, spin-polarised): from 21 s (2 steps) to 59 s (1 step) on 16 vCPUs, summing to 3.7 min."]}}